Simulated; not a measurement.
{"formula": "Hf2MnRh", "space_group": "P4/mmm", "property": "electric field gradients and quadrupole couplings", "method": {"name": "r²SCAN", "program": "dft", "known_error": "In our tests on 74 crystals, 83 quadrupole couplings of various elements lay typically 10% from the measured ones, and within 25% four times in five, though small ones can be far off."}, "notes": ["The gradients are for atoms at rest. Vzz is the tensor's principal value of largest size. A coupling is the size of eQVzz/h, for the isotope's tabulated quadrupole moment Q (Stone, IAEA, INDC(NDS)-0833, 2021).", "Spin–orbit coupling is left out, which can move the gradients at and beside Hf. In our tests it moved some heavy elements' by next to nothing, and Bi's in Bi₂Se₃ by over half."], "caution": "Some of these results are doubtful; see the notes after them.", "values": {"sites": {"Hf": {"Vzz_1e21_V_per_m2": 2.53, "asymmetry": 0.5, "isotope": "177Hf", "quadrupole_coupling_size_MHz": 206, "highest_NQR_line_MHz": 43.0}, "Mn": {"Vzz_1e21_V_per_m2": -2.8, "asymmetry": 0.0, "Vzz_axis": "along c", "isotope": "55Mn", "quadrupole_coupling_size_MHz": 22.4, "highest_NQR_line_MHz": 6.71}, "Rh": {"Vzz_1e21_V_per_m2": 7.85, "asymmetry": 0.0}}}, "structure": {"cell": {"a": 4.498, "c": 3.237}, "sites": [["Hf", "2e", 0, 0.5, 0.5], ["Mn", "1a", 0, 0, 0], ["Rh", "1c", 0.5, 0.5, 0]], "relaxed_in": "r²SCAN", "starting_structure": "a calculated one from the Open Quantum Materials Database"}, "ground_state": {"method": "r²SCAN", "program": "dft", "energy_above_hull_meV_per_atom": 59, "magnetic_order": "none"}, "notes_on_the_results": {"notes": ["By Löwdin's projections, Mn's d orbitals hold 6.05 electrons, and dxy + dx²−y² − (dxz + dyz)/2 − dz² is −0.01, with z along the axis of Vzz. These counts move charge from anions to cations, so they compare only between sites with like neighbours, and to about 0.03 electron. A positive imbalance makes Vzz more positive, but uneven p orbitals, which aren't counted, often outweigh it.", "At Hf and Rh, a coarser mesh of k-points may change the gradient by up to a quarter, or by 0.04 × 10²¹ V/m² where it is small.", "The remaining notes are on the crystal's structure and ground state.", "Another structure of this formula, one from OQMD in space group P4/mmm too but with its atoms arranged differently, lies 55 meV per atom below the crystal."]}, "run_times": {"this_property": ["r²SCAN single point with electric field gradients (4 atoms, 15,300 k-points): 26 s on 16 vCPUs (Intel Xeon).", "r²SCAN single point with electric field gradients (4 atoms, 5,746 k-points): 68 s on 4 vCPUs (Intel Xeon).", "r²SCAN single point (4 atoms, 3,146 k-points): 48 s on 4 vCPUs (Intel Xeon).", "Together these used 15 vCPU-minutes."]}}